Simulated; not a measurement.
{"formula": "Sr2CaGa4", "space_group": "Immm", "property": "electric field gradients and quadrupole couplings", "method": {"name": "r²SCAN", "program": "dft", "known_error": "In our tests on 74 crystals, 83 quadrupole couplings of various elements lay typically 10% from the measured ones, and within 25% four times in five, though small ones can be far off."}, "notes": ["The gradients are for atoms at rest. Vzz is the tensor's principal value of largest size. A coupling is the size of eQVzz/h, for the isotope's tabulated quadrupole moment Q (Stone, IAEA, INDC(NDS)-0833, 2021). A site's number counts its element's sites in the structure's order."], "caution": "Some of these results are doubtful; see the notes after them.", "structure": {"cell": {"a": 4.323, "b": 4.601, "c": 19.443}, "sites": [["Sr", "4i", 0, 0, 0.1815], ["Ca", "2b", 0, 0.5, 0.5], ["Ga", "4i", 0, 0, 0.37], ["Ga", "4j", 0.5, 0, 0.4372]], "relaxed_in": "r²SCAN", "starting_structure": "a calculated one from the Alexandria database"}, "values": {"sites": {"Sr": {"Vzz_1e21_V_per_m2": 0.23, "asymmetry": 0.77, "isotope": "87Sr", "quadrupole_coupling_size_MHz": 1.67, "highest_NQR_line_MHz": 0.264}, "Ca": {"Vzz_1e21_V_per_m2": -0.35, "asymmetry": 0.79, "isotope": "43Ca", "quadrupole_coupling_size_MHz": 0.343, "highest_NQR_line_MHz": 0.069}, "Ga1": {"Vzz_1e21_V_per_m2": 4.15, "asymmetry": 0.72, "Vzz_axis": "along b", "isotope": "69Ga", "quadrupole_coupling_size_MHz": 17.2, "highest_NQR_line_MHz": 9.3}, "Ga2": {"Vzz_1e21_V_per_m2": 4.55, "asymmetry": 0.23, "Vzz_axis": "along b", "isotope": "69Ga", "quadrupole_coupling_size_MHz": 18.8, "highest_NQR_line_MHz": 9.48}}}, "ground_state": {"method": "r²SCAN", "program": "dft", "energy_above_hull_meV_per_atom": 34, "magnetic_order": "none"}, "notes_on_the_results": {"notes": ["By Löwdin's projections, Ga1's p orbital along the axis of Vzz holds 0.81 electrons, and the two across it 0.82 each on average; Ga2's p orbital along the axis of Vzz holds 0.82 electrons, and the two across it 0.77 each on average. These counts move charge from anions to cations, so they compare only between sites with like neighbours, and to about 0.03 electron. In our tests an imbalance of under 0.2 electron followed the gradient poorly.", "At Sr and Ca, a coarser mesh of k-points may change the gradient by up to a quarter, or by 0.04 × 10²¹ V/m² where it is small."]}, "run_times": {"this_property": ["r²SCAN single point with electric field gradients, 2 runs (7 atoms): 10 s (1,125 k-points) and 16 s (2,160 k-points) on 16 vCPUs (AMD EPYC).", "r²SCAN single point (7 atoms, 512 k-points): 29 s on 4 vCPUs (AMD EPYC).", "Together these used 8.9 vCPU-minutes."]}}